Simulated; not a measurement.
{"formula": "GeAs2Te4", "space_group": "R-3m", "property": "electronic permittivity and Born charges", "method": {"name": "HSE06 perturbation theory, with the ions held, on the structure from r²SCAN+rVV10", "program": "dft", "known_error": "In our tests of HSE06 on 19 crystals without moments, the electronic permittivity was typically 2% from the measured one, and at worst 35% too low."}, "notes": ["The remaining notes are on the crystal's structure and ground state.", "The ground state's two gaps alone don't show whether spin–orbit coupling has inverted the bands.", "With spin–orbit coupling a gap in r²SCAN+rVV10 is usually too narrow, unless the bands are inverted, so it needn't be nearer the real one than the gap without."], "caution": "Some of these results are doubtful; see the notes after them.", "values": {"electronic_permittivity": null, "refractive_index": null, "principal_refractive_indices": null, "birefringence": null, "reflectance_below_the_gap": null, "electronic_polarisability_Å3_per_formula_unit": null, "electronic_permittivity_tensor": null, "born_charges_e": null}, "structure": {"cell": {"a": 4.094, "c": 39.771}, "sites": [["Ge", "3a", 0, 0, 0], ["As", "6c", 0, 0, 0.4237], ["Te", "6c", 0, 0, 0.1295], ["Te", "6c", 0, 0, 0.2896]], "relaxed_in": "r²SCAN+rVV10", "starting_structure": "a calculated one from the Materials Project"}, "ground_state": {"method": "r²SCAN+rVV10", "program": "dft", "energy_above_hull_meV_per_atom": 22, "magnetic_order": "none"}, "notes_on_the_results": {"notes": ["The numbers that follow are only as calculated, and are too unsure to count as results. The response to a field didn't converge with the k-points of our usual mesh, and no finer one was run.", "Electronic permittivity ε∞, with the ions held: 48.89 in the plane of a and b and 30.61 along c, with a mean of 42.80. Well below the gap and above the vibrations, the mean gives a refractive index of 6.542, and the birefringence is 1.460, with the lower index for a field along c.", "Born charges in e, as means over directions: Ge +8.76 (principal values +7.17, +9.55 and +9.55), As +9.98 (principal values +5.38, +12.28 and +12.28), Te1 −5.43 (principal values −7.17, −7.17 and −1.96), Te2 −8.93 (principal values −9.89, −9.89 and −7.01).", "Where the gap without exact exchange is narrow or closed, as it is here, HSE06's electronic permittivity can be far off.", "Spin–orbit coupling more than halves the gap in r²SCAN+rVV10, so these values, which leave it out, may be far off.", "The structure's stability wasn't tested in HSE06. In r²SCAN+rVV10 a vibration at Γ is imaginary, at 64i cm⁻¹.", "The remaining notes are on the crystal's structure and ground state.", "In r²SCAN+rVV10, a gap as narrow as this crystal's is often half the real one, or less."]}, "run_times": {"this_property": ["HSE06 single point (7 atoms, 49 k-points): 55 s on 16 vCPUs (AMD EPYC).", "HSE06 DFPT permittivity and Born charges with their ground state (7 atoms, 49 k-points): 22 min on 16 vCPUs (AMD EPYC).", "Together these used 6.0 vCPU-hours."]}}